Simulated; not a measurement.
{"formula": "La2Nb3Si4", "space_group": "P2_1/c", "property": "relaxed structure and formation energy", "method": {"name": "r²SCAN", "program": "dft", "known_error": "On alloys and other crystals with few anions or none in our tests, it missed measured formation enthalpies by 0.05 eV per atom and volumes by 1.5% on average. Its competing phases and elements may have used any of our builds. Put on one zero, their energies agreed within 0.13 meV per atom in nine of ten, but about one magnetic run in fifty ended in another state."}, "notes": ["A learned potential took the relaxation's first steps, and DFT finished it. No distortion of lower symmetry was looked for, except any that an order of spins or orbitals brings, so the crystal may be unstable against one.", "The hull is built from a list of measured and predicted phases of these elements, in the same method. Most of those were relaxed by a learned potential and then loosely by DFT, which in a few left the potential's cell as it was.", "In our tests the cohesive energies of 22 transition metals missed by 0.4 eV per atom on average, and a compound carries its elements' errors in proportion.", "The states at the Fermi level are averaged over about 0.1 eV.", "A label such as Nb1 counts that element's sites, in the structure's order.", "The formation energy is relative to double hcp La, bcc Nb and diamond Si.", "Our list of phases has no other structure of this formula, so none was compared."], "structure": {"cell": {"a": 7.234, "b": 7.231, "c": 7.101, "beta": 108.73}, "sites": [["La", "4e", 0.3187, 0.1642, 0.4361], ["Nb", "2a", 0, 0, 0], ["Nb", "4e", 0.2349, 0.6735, 0.2503], ["Si", "4e", 0.0024, 0.1261, 0.6271], ["Si", "4e", 0.4049, 0.5451, 0.6185]], "relaxed_in": "r²SCAN", "before_relaxation": {"source": "a calculated one from the Alexandria database", "space_group": "P2_1/c", "cell": {"a": 7.232, "b": 7.232, "c": 7.109, "beta": 108.81}, "sites": [["La", "4e", 0.3178, 0.1645, 0.4364], ["Nb", "2a", 0, 0, 0], ["Nb", "4e", 0.2371, 0.6729, 0.2504], ["Si", "4e", 0.0028, 0.1267, 0.6281], ["Si", "4e", 0.4068, 0.544, 0.6206]]}}, "values": {"formation_energy_eV_per_atom": -0.705, "energy_above_hull_meV_per_atom": 61, "cohesive_energy_eV_per_atom": 5.8, "band_gap_eV": 0.0, "states_at_fermi_level_per_eV_per_atom": 0.53, "unenhanced_sommerfeld_coefficient_mJ_per_K2_per_mol_of_atoms": 1.26, "density_g_per_cm3": 6.31, "volume_Å3_per_atom": 19.54, "magnetic_order": "none", "dimensions_of_bonding": 3, "is_polar": false, "nearest_neighbours_Å": {"Si–Si": 2.56, "Nb–Si": 2.6, "La–Si": 2.94}, "neighbours": {"La": "7 Si at 2.94 to 3.27 Å, 8 Nb at 3.42 to 3.89 Å and 3 La (1 at 3.44 and 2 at 3.76 Å)", "Nb1": "6 Si (2 at 2.80, 2 at 2.81 and 2 at 2.85 Å), 4 Nb (2 at 3.09 and 2 at 3.11 Å) and 4 La (2 at 3.42 and 2 at 3.48 Å)", "Nb2": "6 Si at 2.60 to 2.93 Å, 2 Nb at 3.09 and 3.11 Å and 6 La at 3.48 to 3.89 Å [2 more Nb at 3.72 Å]", "Si1": "1 Si at 2.56 Å, 5 Nb at 2.60 to 2.85 Å and 3 La (2 at 3.02 and 1 at 3.06 Å)", "Si2": "1 Si at 2.58 Å, 4 Nb at 2.67 to 2.93 Å and 4 La at 2.94 to 3.27 Å"}, "lowest_mixture_of_other_formulas": [{"formula": "Nb5Si3", "space_group": "I4/mcm", "share_of_atoms": 0.533, "formation_energy_eV_per_atom": -0.738, "structure_is_from": "the Materials Project"}, {"formula": "LaSi", "space_group": "Cmcm", "share_of_atoms": 0.311, "formation_energy_eV_per_atom": -0.809, "structure_is_from": "the Materials Project"}, {"formula": "La3Si4", "space_group": "Immm", "share_of_atoms": 0.156, "formation_energy_eV_per_atom": -0.783, "structure_is_from": "Alexandria"}], "energy_above_that_mixture_meV_per_atom": 61}, "notes_on_the_results": {"notes": ["No lower state came from starting with parallel or opposed spins."]}, "run_times": {"relaxation_and_ground_state": ["The learned potential PET-MAD, first guess at the structure, which DFT may not use (18 atoms): 11 s on 4 vCPUs (AMD EPYC).", "r²SCAN single point (18 atoms, 36 k-points, spin-polarised): 33 s on 4 vCPUs (AMD EPYC).", "r²SCAN single point, 12 runs: from 6 s (18 atoms, 96 k-points, light settings) to 29 s (18 atoms, 96 k-points, spin-polarised, light settings) on 16 vCPUs (AMD EPYC), summing to 3.3 min.", "r²SCAN relaxation (18 atoms, 120 k-points, 7 steps): 26 s on 16 vCPUs (AMD EPYC).", "r²SCAN single point with band energies (18 atoms, 150 k-points, bands at 199 k-points): 20 s on 16 vCPUs (AMD EPYC).", "Together these used 68 vCPU-minutes."]}}